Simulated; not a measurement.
{"formula": "K2Ga2O(PO4)2", "space_group": "P-1", "property": "relaxed structure and formation energy", "method": {"name": "r²SCAN", "program": "dft", "known_error": "On oxides and halides in our tests, it missed measured formation enthalpies by 0.07 eV per atom and volumes by 1% on average. Its competing phases and elements may have used any of our builds. Put on one zero, their energies agreed within 0.13 meV per atom in nine of ten, but about one magnetic run in fifty ended in another state."}, "notes": ["The hull is built from a list of measured and predicted phases of these elements, in the same method. Most of those were relaxed by a learned potential and then loosely by DFT, which in a few left the potential's cell as it was.", "A label such as O1 counts that element's sites, in the structure's order.", "The formation energy is relative to bcc K, α-Ga, black P (measured enthalpies usually start from red P or else from white P, which lies higher) and O₂ molecules.", "Our list of phases has no other structure of this formula, so none was compared.", "The gap in r²SCAN is typically 20 to 30% too narrow, by our tests."], "values": {"formation_energy_eV_per_atom": -2.341, "energy_above_hull_meV_per_atom": 25, "cohesive_energy_eV_per_atom": 4.99, "band_gap_eV": 4.73, "gap_is_direct": false, "least_direct_gap_eV": 4.95, "density_g_per_cm3": 3.16, "volume_Å3_per_atom": 14.85, "magnetic_order": "none", "dimensions_of_bonding": 3, "is_polar": false, "nearest_neighbours_Å": {"P–O": 1.49, "Ga–O": 1.76, "K–O": 2.68}, "neighbours": {"K": "9 O at 2.68 to 3.58 Å [2 more O at 3.69 to 3.80 Å]", "Ga": "4 O at 1.76 to 1.86 Å [GaO₄ tetrahedron, angles 105 to 117°]", "P": "4 O (1 at 1.49, 2 at 1.56 and 1 at 1.57 Å)", "O1": "2 Ga at 1.76 Å (180° apart) and 2 K at 3.19 Å", "O2": "1 P at 1.56 Å, 1 Ga at 1.84 Å (P–O–Ga 126°) and 1 K at 2.90 Å", "O3": "1 P at 1.49 Å and 3 K (1 at 2.68, 1 at 2.87 and 1 at 2.88 Å)", "O4": "1 P at 1.56 Å, 1 Ga at 1.85 Å (P–O–Ga 127°) and 2 K at 3.02 and 3.58 Å", "O5": "1 P at 1.57 Å, 1 Ga at 1.86 Å (P–O–Ga 126°) and 2 K at 3.10 and 3.26 Å"}, "shortest_distances_of_other_pairs_Å": {"K–P": 3.42, "Ga–Ga": 3.52, "K–Ga": 3.64}, "lowest_mixture_of_other_formulas": [{"formula": "K3Ga2(PO4)3", "space_group": "Pna2_1", "share_of_atoms": 0.889, "formation_energy_eV_per_atom": -2.4, "structure_is_from": "the Materials Project"}, {"formula": "Ga2O3", "space_group": "C2/m", "share_of_atoms": 0.111, "formation_energy_eV_per_atom": -2.087, "structure_is_from": "the Materials Project"}], "energy_above_that_mixture_meV_per_atom": 25}, "structure": {"cell": {"a": 4.836, "b": 7.269, "c": 7.291, "alpha": 98.68, "beta": 106.24, "gamma": 109.82}, "sites": [["K", "2i", 0.1869, 0.8227, 0.6481], ["Ga", "2i", 0.1755, 0.247, 0.9778], ["P", "2i", 0.3735, 0.6671, 0.2496], ["O", "1a", 0, 0, 0], ["O", "2i", 0.0521, 0.6829, 0.2265], ["O", "2i", 0.3882, 0.2052, 0.5517], ["O", "2i", 0.3105, 0.4376, 0.2172], ["O", "2i", 0.4638, 0.7379, 0.0741]], "relaxed_in": "r²SCAN", "before_relaxation": {"source": "a calculated one from the Open Quantum Materials Database", "space_group": "P-1", "cell": {"a": 4.77, "b": 7.049, "c": 7.319, "alpha": 97.62, "beta": 108.87, "gamma": 108.3}, "sites": [["K", "2i", 0.2228, 0.8137, 0.6604], ["Ga", "2i", 0.1772, 0.2477, 0.9713], ["P", "2i", 0.3952, 0.6675, 0.2603], ["O", "1a", 0, 0, 0], ["O", "2i", 0.0549, 0.6679, 0.2354], ["O", "2i", 0.3605, 0.2018, 0.5373], ["O", "2i", 0.3609, 0.4359, 0.2228], ["O", "2i", 0.4636, 0.7514, 0.0831]]}}, "notes_on_the_results": {"notes": ["DFT reaches this structure both by itself and after a learned potential has taken the relaxation's first steps. No distortion of lower symmetry was looked for, except any that an order of spins or orbitals brings, so the crystal may be unstable against one.", "Through its 4 O, Ga shares corners with 1 Ga (Ga–O–Ga 180°) and 3 P. Through its 4 O, P shares corners with 3 Ga. That count leaves out K.", "No moments survive from a start with parallel spins.", "The band gap is indirect, from the zone-boundary point k = (−0.5, 0.5, 0.5) to Γ. The least direct gap lies at Γ. Here k is in the reciprocal axes of the conventional cell."]}, "run_times": {"relaxation_and_ground_state": ["The learned potential PET-MAD, first guess at the structure, which DFT may not use (15 atoms): 23 s on 4 vCPUs (AMD EPYC).", "r²SCAN single point, 3 runs (15 atoms): from 11 s (60 k-points, spin-polarised) to 19 s (200 k-points) on 16 vCPUs (Intel Xeon), summing to 44 s.", "r²SCAN relaxation, 2 runs (15 atoms, 7 steps): 8 s (36 k-points) and 9 s (60 k-points) on 16 vCPUs (Intel Xeon).", "r²SCAN single point with band energies, 2 runs (15 atoms, 60 k-points): 11 s (bands at 185 k-points) and 11 s (bands at 29 k-points) on 16 vCPUs (Intel Xeon).", "r²SCAN single point with band energies (15 atoms, 60 k-points, bands at 15 k-points): 24 s on 4 vCPUs (Intel Xeon).", "Together these used 25 vCPU-minutes."]}}